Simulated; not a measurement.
{"step": "Ge–H → bare Ge + H in a nearby bond", "site": "a dangling bond on Ge, backed by two Si and one Ge", "place": "0.9 Å into the Si₀.₂₅Ge₀.₇₅ from interface 1, relaxed Si₀.₂₅Ge₀.₇₅(001) under SiO₂", "stack": "SiO₂ on relaxed Si₀.₂₅Ge₀.₇₅(001)", "series": ["H that leaves one passivated site, to end in a nearby bond (at H106, a dangling bond on Ge, backed by two Si and one Ge) in a stack of SiO₂ on relaxed Si₀.₂₅Ge₀.₇₅(001), by the charge", "the step X–H → bare X + H in a nearby bond (X is the site's own atom), at the dangling bonds in a stack of SiO₂ on relaxed Si₀.₂₅Ge₀.₇₅(001)", "X–H → bare X + H in a nearby bond (X is the site's own atom), at the dangling bond that H106 leaves in a stack of SiO₂ on relaxed Si₀.₇₅Ge₀.₂₅(001), and in stacks of the same bonding, by the channel's share of Ge"], "model": "The clean cell has 212 atoms and is 11.2 × 11.2 Å in the plane. It repeats 18 Å of Si₀.₂₅Ge₀.₇₅ and 12 Å of amorphous SiO₂, with no vacuum. In the plane the Si₀.₂₅Ge₀.₇₅ has r²SCAN's lattice constant (a = 5.611 Å). The alloy is ordered, but its atoms that bond to the film's anions are all Si, and those that bear H are Ge. Its band edges are those of a 16-atom cell of another order, which in r²SCAN lay within 0.06 eV (about 10% of the gap) of the mean of six random 64-atom ones. The film is one small, fully bonded network of about 2.2 g/cm³, which stands in for the glass. The channel's atoms with one, two and three bonds to O number 5, 2 and 1 at interface 1, and 4, 3 and 2 at interface 2. The cell has the bonds of a model of SiO₂ on relaxed Si₀.₅Ge₀.₅(001). That is one of 48 networks that were annealed by switching bonds under a model of springs, with four H atoms on chosen sorts of site. The learned potential PET-MAD relaxed the lowest, and r²SCAN chose among eight for a low energy, a clean gap, a small field in the channel and a usual density. The cell was aged until 47 anneals and pushes with PET-MAD proposed nothing that r²SCAN put 0.01 eV lower. r²SCAN then relaxed its atoms and its period. A real interface has many local structures, and this is only one. The alloy's order has two planes of pure Ge and two of half Ge in turn, which a trend with depth will follow.", "method": "Plane-wave PAW DFT in our DFT code, with waves that fade out about a cutoff of 510 eV and end at 561, the one k-point (¼, ¼, ¼) and 0.01 eV of Gaussian smearing. A model of springs sketched routes for this step, with its possible partners and the sides from which they meet. A learned potential followed those, and proposed 3 routes. The meta-GGA r²SCAN took a single point at each one's top, and relaxed the ends of each, with all atoms free in a fixed lattice. It ran a climbing-image nudged elastic band of five inner images on 3 of them, and the one with about the lowest top is given, with a preference for the named bonds and for low ends. The screened hybrid HSE06 then relaxed that route's ends and band again. The values in the double range-separated hybrid HISS are single points on HSE06's structures. The values in the GGA RPBE are single points on r²SCAN's structures. The periodic images of each stage's fitted dipole are removed by this study's own model of layered dielectrics. Every functional's start, top and end were solved with a search for lower electronic states. This is one step at one site of one model, and another mechanism can be lower. The energies have no vibrations, tunnelling or temperature.", "known_errors": "Against 10 measured activation energies of H₂'s reaction with dangling bonds and of the H's loss, with zero-point terms, HSE06 was 0.35 eV off on average (16% of their size). That missed our marks, but beat predicting no change between like cases. The others' mean misses were: HISS 0.36 eV (17%), r²SCAN 0.39 eV (18%). At the Si and Ge of a channel, its barriers counted from H₂ in the gas were on average 0.33 eV too low (21%), and its energies to free an H atom 0.48 eV too high (18%). Some of the measured barriers count from H₂ dissolved in the oxide, which could move that first error by 0.1 eV (6%) either way. Those are all in Si, SiGe, SiC or SiO₂, and no other material's, passivant's or step's energy was checked. In 162 cases drawn at random, a wider search from another seed found a top over 0.1 eV lower in r²SCAN for 11, by up to 1.05 eV (65% of its barrier). In 124 cases, VASP's r²SCAN barrier on the same structures differed by 0.01 eV on average (0.9%).", "notes": ["In r²SCAN another route's end, with the products placed otherwise, lies 0.17 eV under this one's, so the barrier from there is that much higher."], "conventions": "The reaction energy is the end's less the start's. Each is this route's own local minimum, with the reactants or the products side by side, and their lowest form can lie well under it. Atoms keep their numbers in the clean stack, but for added ones and the site's own H, which follow those, and z runs across the layers. Each near atom is given in one periodic image, so a bond may cross the cell's edge. An IAO charge is an atom's charge in our DFT code's intrinsic atomic orbitals.", "bonds_in_HSE06": {"broken": ["Si94–Si101", "Ge102–H213"], "formed": ["Si94–H213", "Si101–H213"]}, "barrier_eV": {"HSE06": 2.2, "HISS": 2.48, "r²SCAN": 2.12, "RPBE": 1.88}, "reverse_barrier_eV": {"HSE06": 0.36, "HISS": 0.44, "r²SCAN": 0.34, "RPBE": 0.28}, "reaction_energy_eV": {"HSE06": 1.84, "HISS": 2.04, "r²SCAN": 1.78, "RPBE": 1.6}, "agreement_of_the_functionals": {"spread_of_the_barrier": "0.60 eV, or 27% of HSE06's barrier", "all_give_the_reaction_energy_one_sign": true}, "paths": {"HSE06": {"distance_along_it_angstrom": [0.0, 1.2, 2.44, 3.35, 4.7, 5.63, 6.53], "uncorrected_energy_eV": [0.0, 1.21, 1.45, 1.28, 2.21, 1.95, 1.84], "lengths_angstrom": {"Si94–Si101": [2.33, 2.36, 2.32, 2.32, 2.59, 3.06, 3.01], "Si94–H213": [3.19, 2.14, 1.55, 1.56, 1.56, 1.62, 1.68], "Si101–H213": [4.09, 3.1, 2.89, 3.0, 1.8, 1.57, 1.56], "Ge102–H213": [1.54, 1.53, 1.78, 1.84, 2.38, 3.09, 3.52]}}, "r²SCAN": {"distance_along_it_angstrom": [0.0, 1.3, 2.41, 3.29, 4.6, 5.57, 6.37], "uncorrected_energy_eV": [0.0, 1.41, 1.41, 1.28, 2.12, 1.87, 1.78], "lengths_angstrom": {"Si94–Si101": [2.34, 2.36, 2.33, 2.32, 2.58, 3.07, 3.03], "Si94–H213": [3.19, 2.04, 1.56, 1.57, 1.57, 1.62, 1.67], "Si101–H213": [4.09, 3.03, 2.87, 2.94, 1.79, 1.57, 1.56], "Ge102–H213": [1.54, 1.54, 1.76, 1.82, 2.4, 3.11, 3.49]}}}, "hydrogen's_vibrations_in_r²SCAN": {"moving_atoms_with_all_others_held": ["H213"], "harmonic_modes_per_cm": {"start": [579, 633, 2049], "top": [293, 762, 1703], "end": [517, 887, 1946]}, "note": "The top's unstable mode needs atoms that are held here, so it isn't among these, and the top's zero-point term keeps a mode too many.", "zero_point_energy_to_add_eV": {"barrier": {"H": -0.031, "D": -0.022}, "reverse_barrier": {"H": -0.037, "D": -0.026}, "reaction_energy": {"H": 0.006, "D": 0.004}}}, "rates": {"about": "Estimates as (kT/h) exp(−barrier/kT), with any zero-point term above, and with no entropy or tunnelling. They are for atoms that already lie as at that end, so the supply of a reactant isn't in them. A barrier under 0.15 eV has none, nor has a path with no top between its ends, or an end that is held or that lies over a dip. The isotope ratio is from the harmonic partition functions of the modes above. An error of 0.1 eV is a factor of 18 at 125 °C, and of 6 at 400 °C.", "forward at 125 °C": {"log10_per_second": {"HSE06": -14.5, "HISS": -18.1, "r²SCAN": -13.5, "RPBE": -10.5}, "spread_in_decades": 7.6, "rate_over_that_with_D_for_every_moving_H": 1.2}, "forward at 400 °C": {"log10_per_second": {"HSE06": -3.1, "HISS": -5.2, "r²SCAN": -2.5, "RPBE": -0.7}, "spread_in_decades": 4.5, "rate_over_that_with_D_for_every_moving_H": 1.1}, "reverse at 125 °C": {"log10_per_second": {"HSE06": 8.8, "HISS": 7.8, "r²SCAN": 9.1, "RPBE": 9.8}, "spread_in_decades": 2.0, "rate_over_that_with_D_for_every_moving_H": 1.2}, "reverse at 400 °C": {"log10_per_second": {"HSE06": 10.7, "HISS": 10.1, "r²SCAN": 10.9, "RPBE": 11.3}, "spread_in_decades": 1.2, "rate_over_that_with_D_for_every_moving_H": 1.1}}, "electrons_in_HSE06": {"gap of Si₀.₂₅Ge₀.₇₅, eV": 0.83, "start": {"iao_charges": {"H213": -0.05, "Ge102": -0.05, "Si94": 0.01, "Si101": 0.53}}, "top": {"iao_charges": {"H213": 0.01, "Ge102": -0.23, "Si94": 0.09, "Si101": 0.6}, "localised orbitals over the valence edge of Si₀.₂₅Ge₀.₇₅": [{"eV": -0.83, "spin": "both", "filling": 1.0, "largest_shares": {"Ge102": 0.24, "Ge91": 0.05, "Si94": 0.04}}, {"eV": 1.2, "spin": "both", "filling": 0.0, "largest_shares": {"H213": 0.07, "Si101": 0.07, "Ge86": 0.06, "Si94": 0.06}}]}, "end": {"iao_charges": {"H213": -0.12, "Ge102": -0.27, "Si94": 0.2, "Si101": 0.72}, "localised orbitals over the valence edge of Si₀.₂₅Ge₀.₇₅": [{"eV": -0.84, "spin": "both", "filling": 1.0, "largest_shares": {"Ge102": 0.17, "Si94": 0.03, "Ge88": 0.03, "Ge85": 0.03}}]}}, "ends_in_HSE06": {"start": [{"atom": "H213", "bonds_angstrom": {"Ge102": 1.537}}, {"atom": "Ge102", "bonds_angstrom": {"H213": 1.537, "Si105": 2.397, "Si94": 2.416, "Ge91": 2.491}, "bond_angles_degrees": [104.9, 105.4, 105.8, 108.0, 115.1, 116.9]}, {"atom": "Si94", "bonds_angstrom": {"Si101": 2.335, "Ge85": 2.412, "Ge86": 2.415, "Ge102": 2.416}, "bond_angles_degrees": [105.2, 105.4, 106.0, 112.3, 113.2, 114.0]}, {"atom": "Si101", "bonds_angstrom": {"O212": 1.66, "Si94": 2.335, "Si128": 2.336, "Ge93": 2.432}, "bond_angles_degrees": [97.5, 101.7, 110.6, 111.8, 113.9, 121.8]}], "end": [{"atom": "H213", "bonds_angstrom": {"Si101": 1.556, "Si94": 1.677}, "bond_angles_degrees": [137.7]}, {"atom": "Ge102", "bonds_angstrom": {"Si94": 2.431, "Si105": 2.461, "Ge91": 2.583}, "bond_angles_degrees": [85.5, 95.1, 104.0]}, {"atom": "Si94", "bonds_angstrom": {"H213": 1.677, "Ge85": 2.43, "Ge102": 2.431, "Ge86": 2.436}, "bond_angles_degrees": [84.6, 88.4, 106.1, 111.7, 116.8, 136.2]}, {"atom": "Si101", "bonds_angstrom": {"H213": 1.556, "O212": 1.635, "Si128": 2.332, "Ge93": 2.407}, "bond_angles_degrees": [90.0, 103.5, 103.6, 108.5, 117.9, 128.4]}]}, "near_atoms_in_HSE06_angstrom": {"start": {"H213": [2.85, 0.09, 0.56], "Si94": [0.34, -0.04, -1.41], "Si101": [-0.87, -1.51, -0.06], "O212": [0.32, -2.15, 0.9], "Ge102": [1.83, 1.14, 0.08], "Si128": [-2.54, -0.39, 1.14], "Si105": [0.8, 2.43, 1.83], "O179": [-1.88, 0.12, 2.52], "Ge85": [-1.09, 1.4, -2.72], "O143": [-0.32, 3.21, 0.98], "O150": [0.06, 1.75, 3.1], "Ge86": [1.75, -1.46, -2.77], "Si141": [0.92, -3.19, 1.98], "Ge93": [-2.33, -2.91, -1.41], "Ge91": [3.15, 2.76, -1.27], "O183": [-3.73, -1.45, 1.56], "O209": [1.86, 3.53, 2.39], "O151": [-0.37, -3.91, 2.64], "Ge77": [-2.43, -0.01, -4.24], "Ge82": [-3.74, -1.46, -2.82], "Ge80": [0.34, 2.66, -4.26], "O158": [4.04, 2.16, 2.25], "Ge78": [0.4, -2.92, -4.22], "Si97": [5.18, -2.2, -0.28], "O195": [4.99, -2.24, 1.38], "O155": [5.43, -0.01, 2.46], "Si133": [5.53, 1.57, 2.36]}, "top, those over 0.1 Å from the start": {"H213": [0.0, 0.0, 0.0], "Si94": [0.5, 0.11, -1.48], "Ge102": [2.19, 0.87, 0.3], "Si105": [0.87, 2.36, 1.77], "Ge91": [3.08, 2.72, -1.21]}, "end, those over 0.1 Å from the start": {"H213": [-0.48, -0.95, -1.16], "Si94": [0.63, 0.26, -1.44], "Si101": [-1.05, -1.73, 0.07], "Ge102": [2.15, 0.82, 0.38], "Ge93": [-2.42, -3.05, -1.41], "Ge91": [3.06, 2.65, -1.2]}}, "other_routes_in_r²SCAN": ["Its top lies 0.13 eV over the given one's.", "Its top lies 0.17 eV over the given one's."], "run_times": ["r²SCAN relaxation in our DFT code (212 atoms): 55 s on 16 vCPUs (AMD EPYC).", "r²SCAN single point with a search for lower states in our DFT code, 4 runs (212 atoms): 140 to 522 s each on 16 vCPUs (AMD EPYC, Intel Xeon).", "sketches of the reaction's routes from a model of springs: 4 s on 2 vCPUs (AMD EPYC).", "searches for saddles and their ends with a learned potential, and not DFT (212 atoms): 17 s on one shared H100.", "r²SCAN single point in our DFT code, 3 runs (212 atoms): 65 to 110 s each on 16 vCPUs (Intel Xeon 6975P-C, Intel Xeon Platinum 8488C).", "r²SCAN relaxation of a reaction's end in our DFT code, 6 runs (212 atoms): 98 to 235 s each on 16 vCPUs (AMD EPYC, AMD EPYC 9755).", "r²SCAN elastic band in our DFT code, 3 runs (212 atoms): 594 to 757 s each on 16 vCPUs (AMD EPYC 9R45, Intel Xeon).", "HSE06 relaxation in our DFT code (212 atoms): 328 s on 16 vCPUs (AMD EPYC).", "HSE06 single point with a search for lower states in our DFT code (212 atoms): 38 s on one H200.", "HSE06 relaxation of a reaction's end in our DFT code, 2 runs (212 atoms): 454 to 658 s each on 16 vCPUs (Intel Xeon).", "HSE06 elastic band in our DFT code (212 atoms): 8,575 s on 32 vCPUs (Intel Xeon).", "HSE06 single point with a search for lower states in our DFT code, 3 runs (212 atoms): 632 to 746 s each on 32 vCPUs (AMD EPYC).", "HISS single point with a search for lower states in our DFT code, 3 runs (212 atoms): 712 to 1,175 s each on 32 vCPUs (AMD EPYC, Intel Xeon).", "HISS single point with a search for lower states in our DFT code (212 atoms): 64 s on one H100.", "RPBE single point with a search for lower states in our DFT code, 4 runs (212 atoms): 89 to 191 s each on 16 vCPUs (AMD EPYC, AMD EPYC 9755, Intel Xeon).", "r²SCAN displacements of hydrogen in our DFT code, 3 runs (212 atoms): 282 to 398 s each on 16 vCPUs (AMD EPYC, Intel Xeon)."]}